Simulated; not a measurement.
{"property": "hyperfine couplings of a paramagnetic defect, as ESR and ENDOR would see them", "host": "hexagonal La₂O₃", "formula": "La2O3", "defect": "a vacancy of O", "symbol": "v_O", "charge": -2, "spin_S": "1", "lies_on": "site 2 of O's 2 kinds (4 La at a mean 2.39 Å in the crystal)", "method": "Every coupling is calculated by DFT, and not measured, in the plane-wave PAW program VASP 6.6.1 (a patched build), with the tensors as in Szász, Hornos, Marsman and Gali (Phys. Rev. B 88, 075202). Each is under its method's name: the screened hybrid HSE06; DD-PBE0, an unscreened hybrid with a share of 1/ε∞ = 0.225 of exact exchange (with ε∞ from r²SCAN in our DFT code); the meta-GGA r²SCAN; or the GGA PBEsol. With less exact exchange a trapped carrier tends to spread further. The cell has 120 sites, on r²SCAN's lattice from our DFT code, with the Γ point alone, a cutoff of 400 eV and the PAW files La_GW and O. The starting structure and the spin came from an earlier search over sites, shapes and spins, in r²SCAN and HSE06 in our DFT code. HSE06 relaxed it at that spin, aiming at forces under 0.05 eV/Å. Each method was then made self-consistent at that one structure and spin, from HSE06's orbitals. The contact term includes VASP's perturbative term for the core's polarisation at O, which VASP finds with a GGA's potential in every method. It leaves out the frozen core's polarisation at La. No quadrupole coupling is given for La, as the field gradient there depends too much on the PAW file or on spin–orbit coupling. No zero-field splitting is given, since this method can't give one for spins on heavier atoms or on separate anions. The calculation is scalar-relativistic, with no spin–orbit coupling, and so has no g shift and no orbital term. It has no vibrations either. Nuclear spins, moments and abundances are from EasySpin's table, after Stone (IAEA INDC(NDS)-0658 and 0650).", "lab_check": "Couplings of a host's own d metal, or of a guest like it, with spin in its d shell are hardly checked, and may be as poor as those of other transition metals. For transition-metal guests' own nuclei, the method missed its check against 28 measured couplings: HSE06's median error in a coupling's size was 39%, with 8 within 30%. DD-PBE0's was 39%, r²SCAN's 51% and PBEsol's 48%. Even the 16 d³ and d⁵ ions of V to Fe, which have little orbital moment, were all too small in size in HSE06, by 30 to 57%. The 5 d⁷ and d⁸ ions of Co, Ni and Cu, whose orbital term is left out, were all too large, by 15 to 216%. For nuclei other than transition-metal guests' own, the method passed its check against 73 measured couplings of 45 centres: HSE06's median error in a coupling's size was 7%, with 65 within 30%. DD-PBE0's was 7%, r²SCAN's 10% and PBEsol's 19%. HSE06's median error in 16 measured quadrupole couplings' sizes was 8%, and 58 of 71 centres had the point group of their source's model. Signs weren't checked, and many of the measured values were read from abstracts or from others' tables. Another 8 measured centres have no finished calculation.", "known_error": "In tests in HSE06 on a few centres, the largest coupling of the atom with the most spin changed by up to 7% in a cell twice as large (5 centres, in SiC, AlN, Si₃N₄ and HfO₂), by up to 3% with a higher cutoff and finer grids (9 centres), and by under 1% when relaxed further (10). In the first two of those tests, weaker couplings changed by up to 11% and 6%. All of those were at the Γ point. For five more centres in smaller cells of InGaZnO₄, In₂O₃ and ZnO, three of them at a mean-value point, the higher cutoff and finer grids changed none by over 4%. In narrower gaps the spin reaches further, and the errors are larger: for Se⁺ in Si, in PBEsol, 512 sites on a mesh changed the nearest Si's coupling by about 20%, and a weaker one by over a factor of two. Each PAW file was tested on a few small radicals or free ions, against all-electron X2C in PySCF in the same functional, with the coupling's operator by our own code. Each isotope below has VASP's error in a for the worst test with s-like spin, and for the worst with pure p or d spin, whose a comes from polarisation alone, where there was such a test. Those errors are percentages of the all-electron HSE06 value, and a positive one lies on the side away from zero. With p or d spin, much of r²SCAN's and PBEsol's difference from HSE06 in a is this error in the core's treatment, so b and the atoms' spins compare the functionals more fairly. The field gradients weren't tested in that way. Quadrupole couplings of B, Zn, Ga, Ge and In may be somewhat off. Searching 61 defects again, with three times the random moves, found a lower state at 7 of their 183 stable charges (4%).", "definitions": "Couplings are for H = S·A·I, with the state's whole spin S, and include the sign of the isotope's magnetic moment. The isotropic part a is the contact term. The axial part b is half of the dipolar principal value of largest size, so an axial tensor has a + 2b along its axis and a − b across it. At g = 2, 28.0 MHz splits a line by 1 mT. Vzz is the electric field gradient's principal value of largest size, and η is |Vxx − Vyy|/|Vzz|. In the methods other than HSE06, b and Vzz are from the principal values whose axes lie nearest to HSE06's. An atom's spin is the net spin, in electrons, of all the space that is nearer to it than to any other atom, so a vacancy's is shared among its neighbours. The parts by angular momentum are those within its PAW sphere, which misses much of a diffuse orbital and can take in some of a neighbour's. Places are in Å from the defect's middle. They and the axes are in the Cartesian frame of the primitive cell below. A small v is a vacancy.", "notes": ["Another state, with S = 2, was relaxed too, though not fully, and in HSE06 lies 0.12 eV above this one.", "Spin lies in the d shell of La. Except in high-spin d⁵ and octahedral d³, the missing orbital term can change its couplings by up to a factor of three, or even their sign."], "structure_in_HSE06": {"in_words": "A 4-fold site of O is empty.", "atoms_as_element_x_y_z_spin": ["La 0.00 2.26 0.59 0.18", "La -1.96 -1.14 0.59 0.18", "La 1.96 -1.14 0.59 0.18", "La 0.00 0.00 -2.40 0.44", "O 0.00 2.36 -1.85 0.13", "O -2.04 -1.18 -1.85 0.13", "O 2.04 -1.18 -1.85 0.13", "O 2.05 1.19 2.22 -0.01", "O -2.06 1.19 2.22 -0.01", "O 0.00 -2.39 2.23 -0.01", "La 0.00 0.00 3.62 -0.09"]}, "spin_on_all_atoms_by_element": {"HSE06": {"La": 1.2, "O": 0.81}, "DD-PBE0": {"La": 1.19, "O": 0.81}, "r²SCAN": {"La": 1.24, "O": 0.76}, "PBEsol": {"La": 1.24, "O": 0.76}}, "isotopes": {"¹³⁹La": {"I": "7/2", "γ/2π_MHz/T": 6.061, "Q_barn": 0.2, "natural_abundance_percent": 99.91, "tests_on_radicals": {"with pure d spin": "none", "with s-like spin": {"all_electron_a_in_HSE06_MHz": 2920, "VASP's_error_percent": {"HSE06": -8, "r²SCAN": -11, "PBEsol": -17}}, "VASP's_error_in_b_in_HSE06_percent": -2}}, "¹⁷O": {"I": "5/2", "γ/2π_MHz/T": -5.774, "Q_barn": -0.0256, "natural_abundance_percent": 0.038, "tests_on_radicals": {"with s-like spin": {"all_electron_a_in_HSE06_MHz": -275, "VASP's_error_percent": {"HSE06": 3, "r²SCAN": 15, "PBEsol": 6}}, "with pure p spin": {"all_electron_a_in_HSE06_MHz": -58.8, "VASP's_error_percent": {"HSE06": 5, "r²SCAN": 69, "PBEsol": 19}}, "VASP's_error_in_b_in_HSE06_percent": 2}}}, "about_the_shells": "No symmetry was imposed on the runs. The approximate point group has those of the crystal's operations that keep the nearby atoms within 0.07 Å (0.2 Å in a flexible network, if its bonds match), and the main spins and their couplings within 15%, in HSE06 or on a mesh if one was run. Spins and tensors are averaged over it, since the supercell and its k-point often have less symmetry than the defect. Where they split like nuclei by more than that, the group found is too low. A shell is the nuclei of one element that lie about as far from the defect's middle and whose principal values match within about 5% of the largest, by symmetry or by chance. Its values are their mean, and its place, neighbours and axis are those of one of them. Only the defect's own atoms, those with the most spin and the most strongly coupled are given, and none that lies nearly as close to the defect's image in the next cell. The values are for one frozen structure, whose spin can be gathered on fewer atoms than ESR finds. A real centre that hops or tunnels between like distortions shows their average, and one on another of the host's sites may differ.", "approximate_point_group": "C3v", "shells": [{"nucleus": "¹³⁹La", "count": 1, "role": "the one with the most spin in HSE06", "place_Å": "0.00 0.00 -2.40", "neighbours": "6 O at 2.42 to 2.81 Å", "spin_on_each_atom": {"HSE06": 0.441, "DD-PBE0": 0.434, "r²SCAN": 0.461, "PBEsol": 0.386}, "spin_in_its_sphere_in_HSE06": {"s": 0.009, "p": 0.015, "d": 0.167, "f": 0.014}, "isotropic_a_MHz": {"HSE06": 213, "DD-PBE0": 209, "r²SCAN": 254, "PBEsol": 191}, "axial_b_MHz": {"HSE06": 3.72, "DD-PBE0": 3.86, "r²SCAN": 4.08, "PBEsol": 4.05}, "principal_values_in_HSE06_MHz": [221, 209, 209], "axis_of_b_in_HSE06": "0.00 0.00 1.00"}, {"nucleus": "¹³⁹La", "count": 1, "place_Å": "0.00 0.00 3.62", "from_the_nearest_atom_with_the_most_spin_Å": 6.02, "neighbours": "7 O at 2.37 to 2.77 Å", "spin_on_each_atom": {"HSE06": -0.086, "DD-PBE0": -0.085, "r²SCAN": -0.097, "PBEsol": -0.076}, "spin_in_its_sphere_in_HSE06": {"s": -0.002, "p": -0.005, "d": -0.017, "f": -0.009}, "isotropic_a_MHz": {"HSE06": -60.4, "DD-PBE0": -59.4, "r²SCAN": -65.6, "PBEsol": -54.7}, "axial_b_MHz": {"HSE06": -5.64, "DD-PBE0": -5.66, "r²SCAN": -6.01, "PBEsol": -4.83}, "principal_values_in_HSE06_MHz": [-71.7, -54.8, -54.8], "axis_of_b_in_HSE06": "0.00 0.00 1.00"}, {"nucleus": "¹³⁹La", "count": 3, "place_Å": "1.96 -1.14 0.59", "from_the_nearest_atom_with_the_most_spin_Å": 3.75, "neighbours": "6 O at 2.37 to 2.85 Å", "spin_on_each_atom": {"HSE06": 0.175, "DD-PBE0": 0.175, "r²SCAN": 0.179, "PBEsol": 0.172}, "spin_in_its_sphere_in_HSE06": {"s": 0.002, "p": 0.008, "d": 0.056, "f": 0.012}, "isotropic_a_MHz": {"HSE06": 27.1, "DD-PBE0": 26.1, "r²SCAN": 54.9, "PBEsol": 38.8}, "axial_b_MHz": {"HSE06": -6.94, "DD-PBE0": -7.12, "r²SCAN": -6.21, "PBEsol": -6.09}, "principal_values_in_HSE06_MHz": [38.8, 29.2, 13.2], "axis_of_b_in_HSE06": "0.68 -0.39 -0.62"}, {"nucleus": "¹³⁹La", "count": 3, "place_Å": "0.00 -4.50 0.64", "from_the_nearest_atom_with_the_most_spin_Å": 5.43, "neighbours": "7 O at 2.36 to 2.78 Å", "spin_on_each_atom": {"HSE06": 0.031, "DD-PBE0": 0.032, "r²SCAN": 0.031, "PBEsol": 0.035}, "spin_in_its_sphere_in_HSE06": {"p": 0.001, "d": 0.013, "f": 0.003}, "isotropic_a_MHz": {"HSE06": -7.77, "DD-PBE0": -7.75, "r²SCAN": -8.82, "PBEsol": -6.66}, "axial_b_MHz": {"HSE06": 1.13, "DD-PBE0": 1.18, "r²SCAN": 1.13, "PBEsol": 1.29}, "principal_values_in_HSE06_MHz": [-9.13, -8.66, -5.52], "axis_of_b_in_HSE06": "0.00 0.95 -0.32"}, {"nucleus": "¹⁷O", "count": 3, "place_Å": "2.04 -1.18 -1.85", "from_the_nearest_atom_with_the_most_spin_Å": 2.42, "neighbours": "4 La at 2.31 to 2.44 Å", "spin_on_each_atom": {"HSE06": 0.134, "DD-PBE0": 0.133, "r²SCAN": 0.128, "PBEsol": 0.114}, "spin_in_its_sphere_in_HSE06": {"p": 0.022}, "isotropic_a_MHz": {"HSE06": -1.53, "DD-PBE0": -1.47, "r²SCAN": -3.46, "PBEsol": -0.07}, "core's_part_of_a_in_HSE06_MHz": 2.0, "axial_b_MHz": {"HSE06": -1.74, "DD-PBE0": -1.74, "r²SCAN": -1.63, "PBEsol": -1.4}, "principal_values_in_HSE06_MHz": [-5.0, 1.76, -1.34], "quadrupole_coupling_eQVzz/h_MHz": {"HSE06": 1.21, "DD-PBE0": 1.21, "r²SCAN": 1.11, "PBEsol": 1.1}, "η_in_HSE06": 0.72}, {"nucleus": "¹⁷O", "count": 3, "place_Å": "2.05 1.19 2.22", "from_the_nearest_atom_with_the_most_spin_Å": 5.19, "neighbours": "6 La at 2.64 to 2.84 Å", "spin_on_each_atom": {"HSE06": -0.007, "DD-PBE0": -0.007, "r²SCAN": -0.009, "PBEsol": -0.002}, "spin_in_its_sphere_in_HSE06": {"s": -0.001, "p": -0.005}, "isotropic_a_MHz": {"HSE06": 2.27, "DD-PBE0": 2.18, "r²SCAN": 1.97, "PBEsol": 1.4}, "core's_part_of_a_in_HSE06_MHz": -0.44, "axial_b_MHz": {"HSE06": 0.31, "DD-PBE0": 0.31, "r²SCAN": 0.49, "PBEsol": 0.07}, "principal_values_in_HSE06_MHz": [2.89, 2.22, 1.71], "quadrupole_coupling_eQVzz/h_MHz": {"HSE06": 0.65, "DD-PBE0": 0.65, "r²SCAN": 0.56, "PBEsol": 0.57}, "η_in_HSE06": 0.08}, {"nucleus": "¹⁷O", "count": 1, "place_Å": "0.00 0.00 6.10", "from_the_nearest_atom_with_the_most_spin_Å": 8.49, "neighbours": "4 La at 2.35 to 2.48 Å", "spin_on_each_atom": {"HSE06": -0.003, "DD-PBE0": -0.003, "r²SCAN": -0.003, "PBEsol": -0.001}, "spin_in_its_sphere_in_HSE06": {"s": -0.001, "p": -0.001}, "isotropic_a_MHz": {"HSE06": 2.42, "DD-PBE0": 2.38, "r²SCAN": 2.42, "PBEsol": 2.05}, "core's_part_of_a_in_HSE06_MHz": -0.07, "axial_b_MHz": {"HSE06": 0.17, "DD-PBE0": 0.17, "r²SCAN": 0.17, "PBEsol": 0.12}, "principal_values_in_HSE06_MHz": [2.75, 2.25, 2.25], "axis_of_b_in_HSE06": "0.00 0.00 1.00", "quadrupole_coupling_eQVzz/h_MHz": {"HSE06": -0.54, "DD-PBE0": -0.54, "r²SCAN": -0.5, "PBEsol": -0.61}, "η_in_HSE06": 0.0}, {"nucleus": "¹⁷O", "count": 3, "place_Å": "0.00 -4.60 -1.79", "from_the_nearest_atom_with_the_most_spin_Å": 4.64, "neighbours": "4 La at 2.34 to 2.43 Å", "spin_on_each_atom": {"HSE06": 0.033, "DD-PBE0": 0.033, "r²SCAN": 0.031, "PBEsol": 0.032}, "spin_in_its_sphere_in_HSE06": {"p": 0.008}, "isotropic_a_MHz": {"HSE06": -0.77, "DD-PBE0": -0.75, "r²SCAN": -1.22, "PBEsol": -0.22}, "core's_part_of_a_in_HSE06_MHz": 0.72, "axial_b_MHz": {"HSE06": -0.92, "DD-PBE0": -0.93, "r²SCAN": -1.01, "PBEsol": -0.8}, "principal_values_in_HSE06_MHz": [-2.6, 0.3, -0.01], "axis_of_b_in_HSE06": "0.00 0.98 0.19", "quadrupole_coupling_eQVzz/h_MHz": {"HSE06": -0.62, "DD-PBE0": -0.62, "r²SCAN": -0.58, "PBEsol": -0.63}, "η_in_HSE06": 0.87}], "agreement_between_methods": {"about": "Each is against HSE06. The overlap is 1 − Σ|s − s′|/Σ(|s| + |s′|) over all atoms, and is 1 where their spins are the same. The counts and the mean are over the shells above that have a principal value of 5 MHz or more in HSE06, and the mean is of the changes' sizes, in the principal value whose axis lies nearest to that of HSE06's largest. DD-PBE0 has nearly HSE06's share of exact exchange in this host, so their agreement is little test.", "DD-PBE0": {"overlap_of_the_atoms'_spins": 1.0, "shells_with_the_same_sign_of_a": "5 of 5", "same_strongest_shell": true, "mean_change_in_the_largest_principal_value_percent": 1}, "r²SCAN": {"overlap_of_the_atoms'_spins": 0.97, "shells_with_the_same_sign_of_a": "5 of 5", "same_strongest_shell": true, "mean_change_in_the_largest_principal_value_percent": 29}, "PBEsol": {"overlap_of_the_atoms'_spins": 0.93, "shells_with_the_same_sign_of_a": "5 of 5", "same_strongest_shell": true, "mean_change_in_the_largest_principal_value_percent": 20}}, "host_crystal": {"space_group": "P-3m1", "primitive_cell_Å": ["3.9352 0.0000 0.0000", "-1.9676 3.4080 0.0000", "0.0000 0.0000 6.1270"], "supercell_matrix": [[2, 4, 0], [2, -2, 0], [-1, -2, -2]], "nearest_image_Å": 13.6}, "run_times": ["a rough start in PBEsol or PBEsol+U, an HSE06 relaxation, and the couplings in HSE06 and then in the three other methods, in VASP (119 atoms): 10,721 s on 16 vCPUs (AMD EPYC).", "a rough start in PBEsol or PBEsol+U and an HSE06 relaxation of the other state, in VASP (119 atoms): 26,483 s on 16 vCPUs (AMD EPYC)."]}